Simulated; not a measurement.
{"formula": "BaZn(CO3)F2", "space_group": "P6_3/m", "property": "point defect", "of": {"defect": "K on Ba's site"}, "method": {"name": "HSE06 supercell at one k-point, with the atoms held where r²SCAN left them after a search in PBEsol, and corrected for its size", "program": "VASP 6.6.1, with our DFT code for the band gap and the permittivities, and pydefect 0.10.1 for the correction", "known_error": "Only two deep acceptors' levels were checked, which were 0.06 and 0.13 eV deeper than measured; it binds localised holes less deeply than our study in r²SCAN, by up to 2 eV in the widest gaps."}, "notes": ["Charges from +1 to −1 were calculated, in a supercell of 64 atoms whose images lie 9.7 Å apart. There, at one mean-value k-point, away from Γ, VASP relaxed eight defect structures with PBEsol, and then, with r²SCAN, the best at each charge that the defect held. A relaxation stops, often at its first step in the second functional, once it is predicted to gain under 4 meV more in the first or 8 meV in the second, and that gain is counted. One that runs out of steps may have up to 50 meV left. The size correction (after Kumagai and Oba) uses a static permittivity of 7.8 to 11.6 by axis.", "Only the nearest neighbours are listed, so longer bonds may be left out.", "The remaining notes are on the crystal's structure and ground state.", "The gap in r²SCAN is typically 20 to 30% too narrow, by our tests."], "caution": "Some of these results are doubtful; see the notes after them.", "structure": {"cell": {"a": 4.853, "c": 9.812}, "sites": [["Ba", "2b", 0, 0, 0], ["Zn", "2c", "1/3", "2/3", 0.25], ["C", "2d", "2/3", "1/3", 0.25], ["O", "6h", 0.3777, 0.1036, 0.25], ["F", "4f", "1/3", "2/3", 0.0456]], "relaxed_in": "r²SCAN", "starting_structure": "a measured one from the Crystallography Open Database"}, "values": {"host_band_gap_eV": 7.14, "stable_charges": [0, -1], "further_charges_may_be_stable": true, "transition_levels": [{"charges": "0/-1", "above_valence_band_eV": null, "below_conduction_band_eV": null}]}, "ground_state": {"method": "r²SCAN", "program": "our DFT code", "energy_above_hull_meV_per_atom": 0, "magnetic_order": "none"}, "notes_on_the_results": {"notes": ["VASP then ran HSE06 on two of the defect's structures and on the perfect cell, with the atoms held. Those are the states that were stable in r²SCAN or might become so, and the hybrid hasn't tested any other charge. The valence-band top is the perfect cell's highest level, moved by r²SCAN's step from its k-point to the true top, and the gap of 7.1 eV is HSE06's by our DFT code.", "As the Fermi level rises through the gap, the defect's charge goes from 0 to −1. (0/−1) isn't settled: at a charge of 0, the study in r²SCAN, with self-interaction taken out, traps its hole, and the hybrid binds it less than that study does, and by under 0.6 eV if at all, on a structure from that study. It isn't known whether the defect can turn positive.", "Counting from the valence-band top, the study from r²SCAN's energies, in the same gap, has (0/−1) at 1.39 eV. That study's energy at a charge of 0 isn't plain r²SCAN's, whose self-interaction tends to spread a carrier. The trapped hole's energy is taken from its orbital, as calculated in the same structure without that carrier.", "At a charge of −1, it has 6 F at 2.94 Å and 6 O at 2.99 Å, where Ba had 6 F at 2.84 Å and 6 O at 2.95 Å.", "With self-interaction taken out, the study in r²SCAN traps a hole 1.39 eV from the valence-band top, at a charge of 0. Methods can differ by half an eV or more on such a carrier, even on one structure.", "These further numbers aren't settled. A state at a charge of 0 isn't counted, since a carrier is bound less than in r²SCAN with its self-interaction taken out. If it is counted, then by HSE06's own states, at 0 and −1, (0/−1) lies 0.54 eV above the valence-band top. The energy of so spread a hole depends on the cell. At its one k-point, the perfect crystal's highest filled level lies 0.03 eV below the valence-band top, and the hole gains up to 0.16 eV by exchange with itself.", "No starting structure put a second hole into the first one's distortion, so a state with two may lie lower than any here, which would deepen its level or add one.", "HSE06 often makes so wide a gap too narrow, by a few tenths of an eV or, in the widest, by over 2 eV, so levels may lie further from one edge or both than is given, and one just inside the true gap may be missed."]}, "run_times": {"this_property": ["Our DFT code, r²SCAN single point (16 atoms, 75 k-points): 8 s on 4 vCPUs (AMD EPYC).", "Our DFT code, HSE06 single point with band energies (16 atoms, 32 k-points, bands at 1 k-point): 26 s on 16 vCPUs (AMD EPYC).", "Our DFT code, r²SCAN single point with band energies (16 atoms, 108 k-points, bands at 4 k-points): 12 s on 4 vCPUs (AMD EPYC).", "Our DFT code, r²SCAN DFPT Γ-point phonons, permittivity and Born charges with their ground state (16 atoms, 75 k-points, further k-points of its own for the field's response): 21 s on 16 vCPUs (AMD EPYC).", "pydefect, finite-size charge corrections, 15 runs: 2 to 3 s each on 4 vCPUs (AMD EPYC), summing to 34 s.", "Its runs, timed or not, include those on the perfect crystal, and the semilocal search for the defect's structures."]}}